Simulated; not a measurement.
{"material": "amorphous Si₅₃Zn₃₈B₉ oxide", "nominal_atomic_percent": {"B": 3.5, "O": 61.17, "Si": 20.58, "Zn": 14.76}, "how_its_cells_were_made": "The learned potential PET-MAD-S 1.6 cooled 6 melts of about 102 atoms (starting temperature 3700 to 4400 K) at 100 to 120 K/ps, with its pressure corrected to DFT's, to 45% of their starting temperature, and then to 300 K in a few ps. VASP, in r²SCAN+rVV10 without spin, then relaxed each glass's atoms and volume at 0 K. Springs kept the hot anions from pairing. So fast a quench leaves more disorder than a real glass has, and the composition may really crystallise or unmix.", "cell": "Number 5 of 6. One cell's values scatter about the glass's.", "atoms_in_the_cell": {"B": 4, "O": 63, "Si": 21, "Zn": 15}, "structure": {"method": "A learned potential's quench, last relaxed in r²SCAN+rVV10 by our DFT code.", "cubic_cell_side_angstrom": 11.094, "positions_angstrom": {"B": [[0.44, 6.66, 7.68], [6.16, 5.32, 9.09], [9.57, 8.71, 2.89], [10.59, 4.43, 3.25]], "O": [[9.63, 5.09, 9.27], [1.26, 8.19, 10.65], [5.57, 2.1, 8.98], [5.51, 0.03, 10.48], [0.84, 3.78, 9.19], [7.79, 0.74, 9.28], [3.95, 8.47, 6.79], [3.03, 1.45, 5.13], [7.98, 4.72, 0.2], [9.22, 3.87, 6.01], [0.94, 1.28, 7.54], [10.98, 5.66, 6.79], [4.89, 2.64, 6.49], [4.0, 0.71, 2.71], [10.1, 3.26, 11.07], [10.06, 1.38, 5.63], [1.78, 6.47, 7.91], [9.47, 8.94, 1.58], [9.84, 8.6, 5.87], [2.81, 8.3, 1.61], [0.48, 10.34, 5.92], [9.6, 2.55, 8.57], [0.99, 4.45, 3.02], [9.77, 11.08, 7.78], [1.11, 10.24, 9.05], [5.41, 9.6, 2.22], [0.92, 10.53, 0.68], [1.3, 7.87, 5.13], [8.22, 2.57, 1.75], [5.92, 4.56, 7.98], [10.31, 3.12, 3.76], [3.83, 8.94, 10.24], [4.71, 5.12, 1.62], [5.5, 7.36, 0.83], [3.32, 3.47, 2.98], [7.88, 2.31, 4.38], [1.55, 3.0, 0.85], [3.22, 6.41, 10.93], [6.66, 0.65, 2.83], [5.33, 5.21, 10.15], [5.88, 3.13, 2.81], [7.52, 9.24, 10.74], [10.32, 0.73, 10.29], [8.5, 6.38, 5.75], [10.79, 9.15, 3.48], [4.25, 7.58, 4.36], [3.21, 0.01, 7.73], [10.5, 5.49, 4.32], [10.06, 9.29, 10.19], [7.26, 8.7, 5.94], [4.24, 2.81, 0.55], [9.05, 7.05, 10.95], [1.51, 1.64, 3.0], [2.18, 10.31, 3.85], [2.34, 1.28, 9.94], [3.46, 3.64, 8.55], [10.76, 7.58, 8.2], [9.79, 4.75, 2.13], [8.61, 8.11, 3.65], [2.66, 4.97, 5.79], [5.76, 10.76, 7.84], [5.08, 10.53, 4.75], [7.26, 6.14, 9.16]], "Si": [[10.9, 0.53, 6.67], [4.95, 3.23, 8.0], [1.79, 3.16, 2.43], [5.32, 10.88, 3.17], [2.69, 0.76, 3.72], [4.6, 3.55, 1.93], [9.02, 3.82, 1.07], [4.75, 6.05, 0.3], [1.95, 0.47, 8.57], [7.18, 2.17, 2.92], [9.35, 2.66, 4.94], [9.34, 1.03, 9.09], [6.2, 0.58, 9.1], [8.45, 7.94, 5.28], [0.55, 9.64, 10.46], [9.74, 5.37, 5.79], [2.81, 7.99, 11.09], [10.36, 3.67, 9.5], [8.48, 5.79, 10.17], [8.89, 8.64, 0.08], [0.13, 8.98, 5.09]], "Zn": [[5.5, 8.58, 5.5], [3.06, 8.99, 4.98], [1.35, 5.82, 4.65], [3.19, 6.77, 6.56], [5.73, 9.29, 0.25], [0.62, 1.39, 0.26], [1.92, 4.51, 7.71], [4.59, 0.62, 6.37], [9.96, 9.18, 8.11], [2.54, 3.37, 10.27], [3.52, 3.31, 5.26], [4.06, 1.09, 10.92], [4.58, 7.85, 2.54], [1.46, 9.52, 2.22], [4.2, 9.51, 8.42]]}}, "density": {"method": "The volume that VASP's r²SCAN+rVV10 gave after the learned potential's quench.", "known_error": "It was 4% from the measured density (root mean square) in 45 oxide glasses and dense films.", "g_per_cm3": 3.19}, "thermal_conductivity": {"method": "Calculated by the harmonic theory of Allen and Feldman, in r²SCAN+rVV10 without spin, by our plane-wave PAW DFT code. That relaxed the cell's atoms again at its volume, to 0.003 eV/Å, and found its force constants by perturbation theory, at 500 eV and Γ. They were interpolated to 4×4×4 wavevectors, with the long-ranged forces of the Born charges. A mode's diffusivity sums its couplings to the others by the heat flux, and we gave that sum's delta function a Gaussian's standard deviation of 1.3 meV, which is four spacings of the lower half of the modes. The modes have Bose–Einstein statistics, and the structure is frozen at every temperature. Anharmonicity, the long free paths of sound waves, any electrons' heat and a film's interfaces are left out.", "known_error": "It usually reads low, and it failed its check on films. For about 55 bulk oxide glasses at room temperature, it gave a median 0.8 of the measured value, and 0.65 to 1.1 for eight in ten. About a quarter of those were measured as diffusivities, which we multiplied by our own heat capacities. For 19 oxide and nitride films the median was 0.8 too, but that range was 0.5 to 1.6, and it predicted the changes between one laboratory's films no better than assuming none. In–Zn and In–Ga–Zn oxides read 0.45 to 0.75, and no oxide of Hf or Zr could be checked. Other temperatures are nearly unchecked, and the cold values can be much lower still, as Si₃N₄'s was at 100 K.", "at_300_k_w_per_m_k": 0.707, "along_x_y_and_z_at_300_k_w_per_m_k": [0.76, 0.728, 0.634], "by_temperature_w_per_m_k": {"100 K": 0.388, "150 K": 0.515, "200 K": 0.601, "250 K": 0.662, "300 K": 0.707, "400 K": 0.769, "500 K": 0.807, "600 K": 0.832}}, "dielectric_response": {"method": "Perturbation theory in r²SCAN+rVV10 by our DFT code, on a shifted 2×2×2 mesh, with the ions' part from the harmonic modes at Γ. One soft mode can dominate that part in a cell.", "known_error": "These weren't themselves checked against measurements. In 356 oxide cells both constants were a median 2% above those of a method in VASP, whose static constant erred by about 25% against measured oxides. That one was 1.6 to 1.8 times too high for five of nine films with much La or Zr, and only 0.4 to 0.6 of the four highest measured constants, those of Nb₂O₅, SrTa₂O₆, LaLuO₃ and a bismuth borate.", "electronic_dielectric_constant": 2.6, "static_dielectric_constant": 6.55, "mean_born_charges_e": {"B": 2.29, "O": -1.7, "Si": 3.22, "Zn": 2.02}}, "run_times": ["r²SCAN+rVV10 relaxation, perturbation theory with a field and Allen–Feldman sums in our DFT code (103 atoms): 529 s on 16 vCPUs (AMD EPYC)."]}